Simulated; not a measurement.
{"series": "CH₄ in amorphous films", "what_changes": "the film", "about": "These values are gathered from the members' own records, and the series may have further members that aren't given here. A pair of members is compared in the methods that have both. The methods disagree on it if two put it in opposite orders, each by more than any stated margin, and it's otherwise too close to tell if one is within that margin. Signs are counted likewise. A percentage is null where the mean size is within the margin. Agreement between methods doesn't show that they're right.", "quantities": [{"quantity": "the energy of solution at the lowest site, above the free gas, in eV", "methods_and_checks": ["Plane-wave PAW DFT in VASP 6.6.1, at Γ, as medians over up to five periodic amorphous cells of about 100 to 150 atoms, each with one whole, neutral molecule or atom of the gas. The cells were quenched by a learned potential, or built by bond switching with an assumed chemistry, and then relaxed by DFT. A learned potential proposed the sites and paths, with N₂ standing in for O₂ and NO, and r²SCAN+rVV10 converged those that decide. The other methods are single points at its structures, and r²SCAN alone lacks long-range dispersion. There is no zero-point or thermal term. Only the whole gas is followed. One that reacts with a film may be held more tightly, or pass through in another form, which these values leave out. r²SCAN+rVV10's medians, with zero-point energy, were compared with measurements by marks that were set beforehand. For He, Ne, H₂, O₂, Ar and N₂ in plain, melt-quenched amorphous SiO₂ they're 0.07 eV from silica glass's heats of solution on average, and five bind too strongly. That passes the mark of 0.1 eV, but is 64% of their mean size, so it shows little more than that they're small. SiO₂ of ordinary density that was built by bond switching does the same. No other member was checked."], "members": [{"member": "amorphous As₂Se₃", "note": "In 5 of 5 cells, r²SCAN+rVV10 gives -0.12, -0.06, -0.01, -0.26 and -0.19.", "rev-vdW-DF2": -0.1, "PBE0-D3(BJ)": -0.23, "r²SCAN": 0.17}, {"member": "amorphous GeSe₂", "note": "In 5 of 5 cells, r²SCAN+rVV10 gives -0.24, -0.29, -0.30, -0.23 and -0.21. Doubts: the film settled round the gas.", "r²SCAN+rVV10": -0.24, "rev-vdW-DF2": -0.24, "r²SCAN": 0.01}, {"member": "amorphous GeS₂", "note": "In 5 of 5 cells, r²SCAN+rVV10 gives -0.22, -0.29, -0.13, -0.33 and -0.33.", "r²SCAN+rVV10": -0.29, "PBE0-D3(BJ)": -0.32, "r²SCAN": -0.04}, {"member": "amorphous SiBCN with 8% H", "note": "In 5 of 5 cells, r²SCAN+rVV10 gives -0.34, -0.41, -0.45, -0.11 and -0.40. Doubts: the gas sometimes reacted with the film in the learned potential; the film settled round the gas.", "PBE0-D3(BJ)": -0.41, "r²SCAN": -0.1}, {"member": "amorphous SiOCN with 11% H", "note": "In 5 of 5 cells, r²SCAN+rVV10 gives -0.34, -0.38, -0.37, -0.35 and -0.38.", "r²SCAN+rVV10": -0.37, "rev-vdW-DF2": -0.37}, {"member": "amorphous SiO₂", "note": "In 5 of 5 cells, r²SCAN+rVV10 gives -0.29, -0.38, -0.34, -0.30 and -0.26.", "rev-vdW-DF2": -0.29, "r²SCAN": -0.08}, {"member": "amorphous SiO₂ of low density", "note": "In 5 of 5 cells, r²SCAN+rVV10 gives -0.34, -0.30, -0.30, -0.27 and -0.29.", "PBE0-D3(BJ)": -0.32, "r²SCAN": -0.09}, {"member": "amorphous SiO₂ of ordinary density, built by bond switching", "note": "In 5 of 5 cells, r²SCAN+rVV10 gives -0.31, -0.34, -0.21, -0.30 and -0.31.", "r²SCAN+rVV10": -0.31, "rev-vdW-DF2": -0.26, "PBE0-D3(BJ)": -0.31, "r²SCAN": -0.05}, {"member": "amorphous SiO₂ with one OH group to six Si", "note": "In 5 of 5 cells, r²SCAN+rVV10 gives -0.31, -0.38, -0.29, -0.35 and -0.27.", "r²SCAN+rVV10": -0.31, "PBE0-D3(BJ)": -0.32, "r²SCAN": -0.07}, {"member": "amorphous Si₄O₅N₂", "note": "In 5 of 5 cells, r²SCAN+rVV10 gives -0.31, 0.09, -0.32, -0.01 and -0.10.", "r²SCAN+rVV10": -0.1, "rev-vdW-DF2": 0.0, "PBE0-D3(BJ)": -0.1, "r²SCAN": 0.22}, {"member": "amorphous TiSi₂O₆", "note": "In 5 of 5 cells, r²SCAN+rVV10 gives -0.33, -0.31, 0.00, -0.34 and -0.39. Doubts: the film settled round the gas.", "r²SCAN+rVV10": -0.33, "PBE0-D3(BJ)": -0.33, "r²SCAN": -0.05}, {"member": "amorphous silicon oxycarbide with 9% C and no H", "note": "In 5 of 5 cells, r²SCAN+rVV10 gives -0.36, -0.33, -0.33, -0.34 and -0.37.", "rev-vdW-DF2": -0.36, "PBE0-D3(BJ)": -0.37, "r²SCAN": -0.1}, {"member": "borophosphosilicate glass with three B and two P to 14 Si", "note": "In 5 of 5 cells, r²SCAN+rVV10 gives -0.23, -0.29, -0.28, -0.29 and -0.32.", "r²SCAN+rVV10": -0.29, "rev-vdW-DF2": -0.23, "r²SCAN": -0.04}, {"member": "densified amorphous SiO₂", "note": "In 5 of 5 cells, r²SCAN+rVV10 gives 0.40, -0.22, 0.11, -0.15 and 0.03.", "r²SCAN+rVV10": 0.03, "PBE0-D3(BJ)": 0.07, "r²SCAN": 0.36}, {"member": "hydrogenated amorphous carbon (a-C:H) with 36% H", "note": "In 5 of 5 cells, r²SCAN+rVV10 gives -0.01, -0.31, -0.39, 0.37 and -0.45.", "r²SCAN+rVV10": -0.31, "PBE0-D3(BJ)": -0.29, "r²SCAN": 0.0}, {"member": "hydrogenated amorphous silicon carbide (SiC:H) with 42% H", "note": "In 5 of 5 cells, r²SCAN+rVV10 gives 0.12, 0.39, -0.13, -0.37 and 0.09.", "r²SCAN+rVV10": 0.09, "rev-vdW-DF2": 0.15, "PBE0-D3(BJ)": 0.01, "r²SCAN": 0.38}, {"member": "hydrogenated amorphous silicon carbonitride (SiCN:H) with 21% H", "note": "In 5 of 5 cells, r²SCAN+rVV10 gives 0.19, -0.12, -0.41, -0.39 and -0.33. Doubts: the gas sometimes reacted with the film in the learned potential; the film settled round the gas.", "r²SCAN+rVV10": -0.33, "rev-vdW-DF2": -0.29, "PBE0-D3(BJ)": -0.38, "r²SCAN": -0.02}, {"member": "hydrogenated amorphous silicon carbonitride (SiCN:H) with 39% H", "note": "In 5 of 5 cells, r²SCAN+rVV10 gives -0.32, -0.29, -0.22, -0.20 and -0.36.", "r²SCAN+rVV10": -0.29, "r²SCAN": -0.05}, {"member": "hydrogenated amorphous silicon nitride (SiN:H) with 20% H", "note": "In 5 of 5 cells, r²SCAN+rVV10 gives 0.29, 0.49, 0.39, -0.44 and -0.40.", "r²SCAN+rVV10": 0.29, "PBE0-D3(BJ)": 0.2}, {"member": "hydrogenated amorphous silicon, with 10% H", "note": "In 5 of 5 cells, r²SCAN+rVV10 gives 0.05, 0.73, -0.31, 0.23 and -0.16.", "r²SCAN+rVV10": 0.05, "rev-vdW-DF2": 0.07, "PBE0-D3(BJ)": -0.06, "r²SCAN": 0.33}, {"member": "organosilicate glass (SiCOH) with CH₂ as a quarter of its bridges", "note": "In 5 of 5 cells, r²SCAN+rVV10 gives -0.35, -0.30, -0.31, -0.29 and -0.31.", "r²SCAN+rVV10": -0.31, "rev-vdW-DF2": -0.32, "PBE0-D3(BJ)": -0.33, "r²SCAN": -0.11}, {"member": "organosilicate glass (SiCOH) with one methyl group to each Si", "note": "In 5 of 5 cells, r²SCAN+rVV10 gives -0.28, -0.24, -0.29, -0.24 and -0.22.", "r²SCAN+rVV10": -0.24, "rev-vdW-DF2": -0.23, "r²SCAN": -0.04}, {"member": "organosilicate glass (SiCOH) with one methyl group to three Si", "note": "In 5 of 5 cells, r²SCAN+rVV10 gives -0.26, -0.28, -0.30, -0.32 and -0.29.", "r²SCAN+rVV10": -0.29, "PBE0-D3(BJ)": -0.29, "r²SCAN": -0.07}, {"member": "organosilicate glass (SiCOH) with two methyl groups to three Si", "note": "In 5 of 5 cells, r²SCAN+rVV10 gives -0.22, -0.28, -0.26, -0.24 and -0.26.", "r²SCAN+rVV10": -0.26, "rev-vdW-DF2": -0.24, "r²SCAN": -0.02}, {"member": "phosphosilicate glass with one P to eight Si", "note": "In 5 of 5 cells, r²SCAN+rVV10 gives -0.32, -0.34, -0.37, -0.12 and -0.31.", "r²SCAN+rVV10": -0.32, "PBE0-D3(BJ)": -0.29, "r²SCAN": -0.04}, {"member": "porous organosilicate glass (SiCOH) with two methyl groups to three Si", "note": "In 5 of 5 cells, r²SCAN+rVV10 gives -0.25, -0.27, -0.23, -0.23 and -0.26.", "r²SCAN": -0.08}]}, {"quantity": "the barrier to permeation, which is the highest energy on the lowest endless path minus the free gas's, in eV", "methods_and_checks": ["Plane-wave PAW DFT in VASP 6.6.1, at Γ, as medians over up to five periodic amorphous cells of about 100 to 150 atoms, each with one whole, neutral molecule or atom of the gas. The cells were quenched by a learned potential, or built by bond switching with an assumed chemistry, and then relaxed by DFT. A learned potential proposed the sites and paths, with N₂ standing in for O₂ and NO, and r²SCAN+rVV10 converged those that decide. The other methods are single points at its structures, and r²SCAN alone lacks long-range dispersion. There is no zero-point or thermal term. Only the whole gas is followed. One that reacts with a film may be held more tightly, or pass through in another form, which these values leave out. r²SCAN+rVV10's medians, with zero-point energy, were compared with measurements by marks that were set beforehand. Plain, melt-quenched amorphous SiO₂ passes, against silica glass. For He, Ne, H₂, O₂, Ar and N₂ the barriers to diffusion are off by 0.11 eV (14%) on average, and the permeabilities, at 200 to 1,000 °C, by a factor of 5. With Kr too, the permeabilities' activation energies are off by 0.16 eV (19%). Ar's barriers are too high, and O₂'s and N₂'s too low. SiO₂ of ordinary density that was built by bond switching is too open: its permeabilities are about 30 times too high, and their activation energies just miss their mark of 25%. A looser set of four barriers to diffusion, whose real films may differ from these cells, is off by 44%, and misses its mark of 35%. He's in amorphous ZrSiO₄ is within 1%, and water's is too low by under 10% in SiO₂ and by about a quarter in porous SiCOH, but H₂'s in hydrogenated carbon is six times too high. Against membranes that probably have pores or defects, with no mark, the activation energies of He and H₂ in SiC:H are six to eight times too high, and in the most methylated SiCOH, He's is about 20% too high and CO₂'s a third of the measured one. So a deposited film may pass a gas far more easily than these cells do. No other member was checked."], "members": [{"member": "amorphous As₂Se₃", "note": "Doubts: a cell's value may be too low; a lower path may have been missed.", "r²SCAN": 1.39}, {"member": "amorphous GeSe₂", "note": "In 5 of 5 cells, r²SCAN+rVV10 gives 0.99, 0.88, 0.71, 0.84 and 0.53. Doubts: a lower path may have been missed; a cell's value is only a lower bound; the film settled round the gas.", "r²SCAN": 1.1}, {"member": "amorphous GeS₂", "note": "In 5 of 5 cells, r²SCAN+rVV10 gives 0.85, 0.77, 0.60, 0.27 and 0.50. Doubts: a relaxation failed; a cell's highest top wasn't reached; a cell's value may be too low.", "PBE0-D3(BJ)": 0.38}, {"member": "amorphous SiBCN with 8% H", "note": "In 5 of 5 cells, r²SCAN+rVV10 gives 1.95, 0.75, 2.78, 4.86 and 1.66. Doubts: the gas sometimes reacted with the film in the learned potential; the film settled round the gas.", "r²SCAN+rVV10": 1.95, "rev-vdW-DF2": 2.09, "PBE0-D3(BJ)": 1.77, "r²SCAN": 2.26}, {"member": "amorphous SiOCN with 11% H", "rev-vdW-DF2": 1.41, "r²SCAN": 1.52}, {"member": "amorphous SiO₂", "note": "In 5 of 5 cells, r²SCAN+rVV10 gives 1.43, 1.51, 1.44, 0.20 and 1.43.", "r²SCAN+rVV10": 1.43, "rev-vdW-DF2": 1.53, "PBE0-D3(BJ)": 1.45, "r²SCAN": 1.72}, {"member": "amorphous SiO₂ of low density", "note": "In 5 of 5 cells, r²SCAN+rVV10 gives 0.09, -0.01, 0.19, 0.86 and 0.03.", "r²SCAN+rVV10": 0.09, "rev-vdW-DF2": 0.19, "PBE0-D3(BJ)": 0.09, "r²SCAN": 0.33}, {"member": "amorphous SiO₂ of ordinary density, built by bond switching", "r²SCAN+rVV10": 1.32, "rev-vdW-DF2": 1.44, "PBE0-D3(BJ)": 1.33, "r²SCAN": 1.61}, {"member": "amorphous SiO₂ with one OH group to six Si", "note": "In 5 of 5 cells, r²SCAN+rVV10 gives 2.10, 0.62, 1.70, 0.76 and 0.86. Doubts: the film settled round the gas; a lower path may have been missed.", "rev-vdW-DF2": 0.9, "PBE0-D3(BJ)": 0.9, "r²SCAN": 1.15}, {"member": "amorphous Si₄O₅N₂", "note": "In 5 of 5 cells, r²SCAN+rVV10 gives 2.80, 2.86, 2.32, 3.33 and 1.61.", "r²SCAN+rVV10": 2.8, "rev-vdW-DF2": 2.79, "PBE0-D3(BJ)": 2.73, "r²SCAN": 3.13}, {"member": "amorphous TiSi₂O₆", "note": "In 5 of 5 cells, r²SCAN+rVV10 gives 1.84, 1.42, 1.86, 1.80 and 1.51. Doubts: a lower path may have been missed; the film settled round the gas.", "r²SCAN+rVV10": 1.8, "rev-vdW-DF2": 1.91, "PBE0-D3(BJ)": 1.79, "r²SCAN": 2.11}, {"member": "amorphous silicon oxycarbide with 9% C and no H", "rev-vdW-DF2": 1.36, "r²SCAN": 1.44}, {"member": "borophosphosilicate glass with three B and two P to 14 Si", "note": "Doubts: the film settled round the gas; a lower path may have been missed.", "rev-vdW-DF2": 1.35, "PBE0-D3(BJ)": 1.31, "r²SCAN": 1.55}, {"member": "densified amorphous SiO₂", "note": "In 5 of 5 cells, r²SCAN+rVV10 gives 3.42, 2.02, 2.59, 2.49 and 2.89.", "r²SCAN+rVV10": 2.59, "rev-vdW-DF2": 2.75, "PBE0-D3(BJ)": 2.6, "r²SCAN": 2.93}, {"member": "hydrogenated amorphous carbon (a-C:H) with 36% H", "note": "In 5 of 5 cells, r²SCAN+rVV10 gives 2.87, 1.84, 3.68, 2.41 and 2.11. Doubts: a lower path may have been missed.", "r²SCAN+rVV10": 2.41, "rev-vdW-DF2": 2.46, "PBE0-D3(BJ)": 2.33, "r²SCAN": 2.74}, {"member": "hydrogenated amorphous silicon carbide (SiC:H) with 42% H", "note": "In 5 of 5 cells, r²SCAN+rVV10 gives 2.67, 2.74, 1.45, 2.52 and 1.62. Doubts: a lower path may have been missed.", "r²SCAN+rVV10": 2.52, "rev-vdW-DF2": 2.54, "PBE0-D3(BJ)": 2.31, "r²SCAN": 2.81}, {"member": "hydrogenated amorphous silicon carbonitride (SiCN:H) with 21% H", "note": "In 5 of 5 cells, r²SCAN+rVV10 gives 2.90, 6.72, 2.44, 5.00 and 0.99. Doubts: the gas sometimes reacted with the film in the learned potential; the film settled round the gas.", "r²SCAN+rVV10": 2.9, "rev-vdW-DF2": 3.05, "PBE0-D3(BJ)": 2.63, "r²SCAN": 3.21}, {"member": "hydrogenated amorphous silicon carbonitride (SiCN:H) with 39% H", "note": "In 5 of 5 cells, r²SCAN+rVV10 gives 0.21, 0.78, 0.66, 0.69 and 1.80. Doubts: a cell's value may be too low.", "r²SCAN": 0.96}, {"member": "hydrogenated amorphous silicon nitride (SiN:H) with 20% H", "note": "In 5 of 5 cells, r²SCAN+rVV10 gives 3.26, 4.27, 3.77, 4.53 and 1.72.", "r²SCAN+rVV10": 3.77, "rev-vdW-DF2": 3.7, "PBE0-D3(BJ)": 3.45, "r²SCAN": 4.12}, {"member": "hydrogenated amorphous silicon, with 10% H", "note": "In 5 of 5 cells, r²SCAN+rVV10 gives 5.93, 3.43, 4.84, 2.15 and 5.01. Doubts: a lower path may have been missed; a relaxation failed; a cell's highest top wasn't reached; a cell's value may be too low.", "r²SCAN+rVV10": 4.84, "rev-vdW-DF2": 4.56, "PBE0-D3(BJ)": 4.68, "r²SCAN": 5.15}, {"member": "organosilicate glass (SiCOH) with CH₂ as a quarter of its bridges", "note": "Doubts: a cell's value may be too low.", "r²SCAN": 1.1}, {"member": "organosilicate glass (SiCOH) with one methyl group to each Si", "note": "In 5 of 5 cells, r²SCAN+rVV10 gives 0.28, 0.52, 0.30, 0.06 and 0.25. Doubts: a relaxation failed; a lower path may have been missed; a cell's value may be too low.", "rev-vdW-DF2": 0.36, "PBE0-D3(BJ)": 0.29}, {"member": "organosilicate glass (SiCOH) with one methyl group to three Si", "note": "In 5 of 5 cells, r²SCAN+rVV10 gives 0.48, 0.07, 0.66, 0.51 and 0.65. Doubts: a lower path may have been missed.", "rev-vdW-DF2": 0.64, "PBE0-D3(BJ)": 0.57}, {"member": "organosilicate glass (SiCOH) with two methyl groups to three Si", "note": "In 5 of 5 cells, r²SCAN+rVV10 gives 0.61, 0.12, 0.13, 0.00 and 0.39. Doubts: a lower path may have been missed; a cell's value may be too low; a relaxation failed; a cell's highest top wasn't reached.", "rev-vdW-DF2": 0.23, "PBE0-D3(BJ)": 0.15, "r²SCAN": 0.37}, {"member": "phosphosilicate glass with one P to eight Si", "note": "Doubts: a lower path may have been missed; the film settled round the gas; a cell's value may be too low.", "rev-vdW-DF2": 1.37, "r²SCAN": 1.55}, {"member": "porous organosilicate glass (SiCOH) with two methyl groups to three Si", "note": "In 5 of 5 cells, r²SCAN+rVV10 gives -0.14, -0.14, -0.14, -0.11 and -0.15. Doubts: a lower path may have been missed; a cell's value may be too low; a relaxation failed.", "r²SCAN+rVV10": -0.14, "rev-vdW-DF2": -0.11, "PBE0-D3(BJ)": -0.16, "r²SCAN": 0.0}]}, {"quantity": "the barrier to diffusion, which is the highest energy on the lowest endless path minus the lowest site's, in eV", "methods_and_checks": ["Plane-wave PAW DFT in VASP 6.6.1, at Γ, as medians over up to five periodic amorphous cells of about 100 to 150 atoms, each with one whole, neutral molecule or atom of the gas. The cells were quenched by a learned potential, or built by bond switching with an assumed chemistry, and then relaxed by DFT. A learned potential proposed the sites and paths, with N₂ standing in for O₂ and NO, and r²SCAN+rVV10 converged those that decide. The other methods are single points at its structures, and r²SCAN alone lacks long-range dispersion. There is no zero-point or thermal term. Only the whole gas is followed. One that reacts with a film may be held more tightly, or pass through in another form, which these values leave out. r²SCAN+rVV10's medians, with zero-point energy, were compared with measurements by marks that were set beforehand. Plain, melt-quenched amorphous SiO₂ passes, against silica glass. For He, Ne, H₂, O₂, Ar and N₂ the barriers to diffusion are off by 0.11 eV (14%) on average, and the permeabilities, at 200 to 1,000 °C, by a factor of 5. With Kr too, the permeabilities' activation energies are off by 0.16 eV (19%). Ar's barriers are too high, and O₂'s and N₂'s too low. SiO₂ of ordinary density that was built by bond switching is too open: its permeabilities are about 30 times too high, and their activation energies just miss their mark of 25%. A looser set of four barriers to diffusion, whose real films may differ from these cells, is off by 44%, and misses its mark of 35%. He's in amorphous ZrSiO₄ is within 1%, and water's is too low by under 10% in SiO₂ and by about a quarter in porous SiCOH, but H₂'s in hydrogenated carbon is six times too high. Against membranes that probably have pores or defects, with no mark, the activation energies of He and H₂ in SiC:H are six to eight times too high, and in the most methylated SiCOH, He's is about 20% too high and CO₂'s a third of the measured one. So a deposited film may pass a gas far more easily than these cells do. No other member was checked."], "members": [{"member": "amorphous As₂Se₃", "note": "Doubts: a cell's value may be too low; a lower path may have been missed.", "rev-vdW-DF2": 0.92}, {"member": "amorphous GeSe₂", "note": "Doubts: a lower path may have been missed; a cell's value is only a lower bound; the film settled round the gas.", "PBE0-D3(BJ)": 1.04}, {"member": "amorphous GeS₂", "note": "Doubts: a relaxation failed; a cell's highest top wasn't reached; a cell's value may be too low.", "r²SCAN": 0.9}, {"member": "amorphous SiBCN with 8% H", "note": "Doubts: the gas sometimes reacted with the film in the learned potential; the film settled round the gas.", "r²SCAN+rVV10": 2.3, "rev-vdW-DF2": 2.4, "PBE0-D3(BJ)": 2.12, "r²SCAN": 2.25}, {"member": "amorphous SiOCN with 11% H", "note": "In 5 of 5 cells, r²SCAN+rVV10 gives 0.88, 1.62, 1.87, 0.67 and 3.37.", "r²SCAN+rVV10": 1.62, "rev-vdW-DF2": 1.78, "PBE0-D3(BJ)": 1.53, "r²SCAN": 1.64}, {"member": "amorphous SiO₂", "note": "In 5 of 5 cells, r²SCAN+rVV10 gives 1.72, 1.89, 1.78, 0.51 and 1.69.", "r²SCAN+rVV10": 1.72, "rev-vdW-DF2": 1.73, "PBE0-D3(BJ)": 1.77, "r²SCAN": 1.77}, {"member": "amorphous SiO₂ of low density", "r²SCAN+rVV10": 0.43, "PBE0-D3(BJ)": 0.45, "r²SCAN": 0.46}, {"member": "amorphous SiO₂ of ordinary density, built by bond switching", "note": "In 5 of 5 cells, r²SCAN+rVV10 gives 0.81, 2.04, 1.53, 1.59 and 1.66.", "r²SCAN+rVV10": 1.59, "rev-vdW-DF2": 1.67, "PBE0-D3(BJ)": 1.63, "r²SCAN": 1.65}, {"member": "amorphous SiO₂ with one OH group to six Si", "note": "Doubts: the film settled round the gas; a lower path may have been missed."}, {"member": "amorphous Si₄O₅N₂", "note": "In 5 of 5 cells, r²SCAN+rVV10 gives 3.12, 2.77, 2.64, 3.34 and 1.71.", "r²SCAN+rVV10": 2.77, "rev-vdW-DF2": 2.77, "PBE0-D3(BJ)": 2.65, "r²SCAN": 2.79}, {"member": "amorphous TiSi₂O₆", "note": "In 5 of 5 cells, r²SCAN+rVV10 gives 2.17, 1.73, 1.87, 2.15 and 1.90. Doubts: a lower path may have been missed; the film settled round the gas.", "r²SCAN+rVV10": 1.9, "rev-vdW-DF2": 2.07, "PBE0-D3(BJ)": 1.96, "r²SCAN": 1.94}, {"member": "amorphous silicon oxycarbide with 9% C and no H", "note": "In 5 of 5 cells, r²SCAN+rVV10 gives 4.83, 0.33, 0.95, 1.71 and 1.55.", "r²SCAN+rVV10": 1.55, "rev-vdW-DF2": 1.73, "PBE0-D3(BJ)": 1.46, "r²SCAN": 1.54}, {"member": "borophosphosilicate glass with three B and two P to 14 Si", "note": "Doubts: the film settled round the gas; a lower path may have been missed.", "r²SCAN+rVV10": 1.49, "rev-vdW-DF2": 1.55, "PBE0-D3(BJ)": 1.51, "r²SCAN": 1.5}, {"member": "densified amorphous SiO₂", "note": "In 5 of 5 cells, r²SCAN+rVV10 gives 3.02, 2.24, 2.47, 2.64 and 2.86.", "r²SCAN+rVV10": 2.64, "rev-vdW-DF2": 2.68, "PBE0-D3(BJ)": 2.58, "r²SCAN": 2.66}, {"member": "hydrogenated amorphous carbon (a-C:H) with 36% H", "note": "In 5 of 5 cells, r²SCAN+rVV10 gives 2.88, 2.15, 4.07, 2.05 and 2.56. Doubts: a lower path may have been missed.", "r²SCAN+rVV10": 2.56, "rev-vdW-DF2": 2.63, "PBE0-D3(BJ)": 2.41, "r²SCAN": 2.57}, {"member": "hydrogenated amorphous silicon carbide (SiC:H) with 42% H", "note": "In 5 of 5 cells, r²SCAN+rVV10 gives 2.55, 2.35, 1.58, 2.89 and 1.54. Doubts: a lower path may have been missed.", "r²SCAN+rVV10": 2.35, "rev-vdW-DF2": 2.28, "PBE0-D3(BJ)": 2.21, "r²SCAN": 2.34}, {"member": "hydrogenated amorphous silicon carbonitride (SiCN:H) with 21% H", "note": "In 5 of 5 cells, r²SCAN+rVV10 gives 2.71, 6.84, 2.85, 5.39 and 1.32. Doubts: the gas sometimes reacted with the film in the learned potential; the film settled round the gas.", "r²SCAN+rVV10": 2.85, "rev-vdW-DF2": 2.95, "PBE0-D3(BJ)": 2.55, "r²SCAN": 2.85}, {"member": "hydrogenated amorphous silicon carbonitride (SiCN:H) with 39% H", "note": "Doubts: a cell's value may be too low.", "r²SCAN": 0.91}, {"member": "hydrogenated amorphous silicon nitride (SiN:H) with 20% H", "note": "In 5 of 5 cells, r²SCAN+rVV10 gives 2.97, 3.79, 3.38, 4.97 and 2.12.", "r²SCAN+rVV10": 3.38, "rev-vdW-DF2": 3.17, "PBE0-D3(BJ)": 3.18, "r²SCAN": 3.4}, {"member": "hydrogenated amorphous silicon, with 10% H", "note": "In 5 of 5 cells, r²SCAN+rVV10 gives 5.88, 2.70, 5.16, 1.92 and 5.17. Doubts: a lower path may have been missed; a relaxation failed; a cell's highest top wasn't reached; a cell's value may be too low.", "r²SCAN+rVV10": 5.16, "rev-vdW-DF2": 4.88, "PBE0-D3(BJ)": 5.04, "r²SCAN": 5.17}, {"member": "organosilicate glass (SiCOH) with CH₂ as a quarter of its bridges", "note": "Doubts: a cell's value may be too low.", "r²SCAN": 1.15}, {"member": "organosilicate glass (SiCOH) with one methyl group to each Si", "note": "In 5 of 5 cells, r²SCAN+rVV10 gives 0.56, 0.76, 0.59, 0.30 and 0.47. Doubts: a relaxation failed; a lower path may have been missed; a cell's value may be too low."}, {"member": "organosilicate glass (SiCOH) with one methyl group to three Si", "note": "In 5 of 5 cells, r²SCAN+rVV10 gives 0.74, 0.35, 0.95, 0.83 and 0.94. Doubts: a lower path may have been missed.", "PBE0-D3(BJ)": 0.92, "r²SCAN": 0.9}, {"member": "organosilicate glass (SiCOH) with two methyl groups to three Si", "note": "In 5 of 5 cells, r²SCAN+rVV10 gives 0.82, 0.40, 0.40, 0.24 and 0.65. Doubts: a lower path may have been missed; a cell's value may be too low; a relaxation failed; a cell's highest top wasn't reached.", "rev-vdW-DF2": 0.44, "PBE0-D3(BJ)": 0.41, "r²SCAN": 0.41}, {"member": "phosphosilicate glass with one P to eight Si", "note": "In 5 of 5 cells, r²SCAN+rVV10 gives 1.95, 1.48, 1.64, 1.32 and 1.55. Doubts: a lower path may have been missed; the film settled round the gas; a cell's value may be too low.", "r²SCAN+rVV10": 1.55, "rev-vdW-DF2": 1.63, "PBE0-D3(BJ)": 1.59, "r²SCAN": 1.59}, {"member": "porous organosilicate glass (SiCOH) with two methyl groups to three Si", "note": "In 5 of 5 cells, r²SCAN+rVV10 gives 0.11, 0.13, 0.08, 0.12 and 0.11. Doubts: a lower path may have been missed; a cell's value may be too low; a relaxation failed.", "r²SCAN+rVV10": 0.11, "rev-vdW-DF2": 0.14, "PBE0-D3(BJ)": 0.11, "r²SCAN": 0.08}]}]}